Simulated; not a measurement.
{"formula": "Pb2O3", "space_group": "P2_1/c", "property": "relaxed structure and ground state", "method": {"name": "r²SCAN+rVV10", "program": "dft", "spin_orbit_shift_from": {"band gap": "r²SCAN+rVV10+SOC", "formation energy": "r²SCAN+rVV10+SOC"}, "in_general": "The crystal is relaxed with density functional theory in a plane-wave PAW code, using r²SCAN+rVV10, with spin. That is r²SCAN, a meta-GGA functional, with the nonlocal rVV10 term for dispersion forces. DFT starts from a learned potential's guess (PET-MAD or PET-OMat) where that lies near the starting structure, and from the starting structure too where the guess goes far. A few collinear magnetic orders are tried wherever a moment survives, and the relaxation keeps the starting symmetry unless such an order lowers it. All this is at 0 K, for perfectly ordered crystals, without zero-point energy, spin–orbit coupling or a Hubbard U."}, "structure": {"cell": {"a": 7.554, "b": 5.647, "c": 7.818, "beta": 113.09}, "sites": [["Pb", "4e", 0.0887, 0.2456, 0.1173], ["Pb", "4e", 0.389, 0.7402, 0.8555], ["O", "4e", 0.0663, 0.0679, 0.3597], ["O", "4e", 0.1914, 0.5906, 0.55], ["O", "4e", 0.3698, 0.1266, 0.7665]], "relaxed_in": "r²SCAN+rVV10", "starting_structure": "a calculated one from the Materials Project", "before_relaxation": {"space_group": "P2_1/c", "cell": {"a": 7.601, "b": 5.681, "c": 7.851, "beta": 112.93}, "sites": [["Pb", "4e", 0.0886, 0.2456, 0.1171], ["Pb", "4e", 0.3877, 0.7417, 0.8539], ["O", "4e", 0.0663, 0.0675, 0.3596], ["O", "4e", 0.1906, 0.5912, 0.5504], ["O", "4e", 0.3687, 0.1269, 0.7651]]}}, "values": {"volume_Å3_per_atom": 15.34, "density_g_per_cm3": 10.01, "formation_energy_eV_per_atom": -1.153, "cohesive_energy_eV_per_atom": 4.1, "band_gap_eV": 1.42, "least_direct_gap_eV": 1.53, "formation_energy_with_spin_orbit_eV_per_atom": -1.046, "band_gap_with_spin_orbit_eV": 1.4, "magnetic_order": "none"}, "notes_on_the_results": {"notes": ["Relaxed Pb₂O₃: space group P2_1/c, 20 atoms in the primitive cell, 15.34 Å³ per atom, 10.01 g/cm³", "Neighbours: Pb1 has 6 O at 2.11 to 2.22 Å [PbO₆ octahedron, angles 80 to 97°]. Pb2 has 6 O at 2.28 to 3.01 Å [1 more O at 3.36 Å]. O1 has 4 Pb (2 at 2.21, 1 at 2.22 and 1 at 3.01 Å). O2 has 4 Pb (2 at 2.19, 1 at 2.42 and 1 at 2.69 Å). O3 has 4 Pb (3 at 2.11 to 2.45 and 1 at 2.90 Å). The shortest Pb–Pb distance is 3.31 Å.", "Formation energy: −1.153 eV per atom, from fcc Pb (space group Fm-3m) and O₂ molecules.", "Magnetism: no moments survive from a start with parallel spins.", "Band gap (r²SCAN+rVV10): 1.42 eV, indirect, from a point near k = (0, 0.22, 0) to the zone-boundary point k = (0.5, 0, 0). The least direct gap is 1.53 eV, at the zone-boundary point k = (0.5, 0, 0). Here k is in the reciprocal axes of the conventional cell.", "Band gap in r²SCAN+rVV10, with spin–orbit coupling: 1.40 eV, against 1.42 eV without it. With it the least direct gap is 1.50 eV.", "In r²SCAN+rVV10 the coupling raises the formation energy by 0.107 eV per atom, to −1.046."]}, "run_times": {"this_calculation": ["r²SCAN+rVV10 single point, 2 runs (20 atoms): 13 s (36 k-points, spin-polarised) and 71 s (120 k-points) on 4 vCPUs (AMD EPYC).", "r²SCAN+rVV10 single point (20 atoms, 24 k-points): 3 s on 16 vCPUs (AMD EPYC).", "r²SCAN+rVV10 relaxation (20 atoms, 36 k-points, 8 steps): 21 s on 4 vCPUs (AMD EPYC 9R45).", "r²SCAN+rVV10 single point with band energies (20 atoms, 36 k-points, bands at 94 k-points): 8 s on 16 vCPUs (AMD EPYC).", "r²SCAN+rVV10 single point with band energies (20 atoms, 36 k-points, bands at 42 k-points): 20 s on 4 vCPUs (Intel Xeon 6975P-C).", "r²SCAN+rVV10+SOC single point with band energies (20 atoms, 24 k-points, bands at 14 k-points): 17 s on 16 vCPUs (AMD EPYC).", "Together these used 16 vCPU-minutes."]}}